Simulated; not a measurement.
{"film": "amorphous In–Zn oxide (In:Zn = 1:2)", "defect": "an oxygen vacancy", "method": "Plane-wave PAW DFT in VASP 6.6.1, with the potentials In_d, Ga_d_GW, Zn, O and H, at 450 eV, in a periodic amorphous cell of about 72 metal atoms, made self-consistent at the one k-point (¼, ¼, ¼). Each run begins with a rough one in PBEsol, which in a charged cell gives a BRMIX warning, as it starts from neutral atoms. Every run is a single point at a structure that r²SCAN relaxed in our DFT code, in a cell that a learned potential had quenched. A defect's structure is a minimum from a search about one site. It needn't be the lowest there, nor its charge the stable one. The cell has one defect for about 100 O, and a uniform background cancels any charge. Its O are matched to the perfect film's by the least movement, which also names any vacant site, and a distance from the defect is from the nearest of that site and its H. r²SCAN and LAK are meta-GGAs, and HSE06 is a screened hybrid. A quadrupole coupling, as NMR sees it, is C_Q = eQV_zz/h, where V_zz is the largest principal value in size of the electric field gradient at the nucleus, with the atoms at rest and no spin. η is that tensor's asymmetry, from 0 to 1, and near 1 the sign of C_Q means little. Q is 2.85783 for ²H, −25.58 for ¹⁷O, 772 for ¹¹⁵In, 107 for ⁷¹Ga and 122 for ⁶⁷Zn, in mb (Pyykkö, Mol. Phys. 116, 1328, 2018), the last good to 8%. The cores are frozen, so their polarisation is left out. The atoms described are any H, any hydroxyl's O, the nearest metal to any H on metal and, where electrons are trapped, the nearby metal or pair of metals whose spheres gain most s electrons in r²SCAN. Beside an H, those must also match the metals that hold the electrons in our DFT code. If that leaves no O or no metal, the most changed one is added, which is that within 4 Å whose 1s level the defect moves most, up or down. In, Ga and Zn count as bonded to O within 2.65, 2.35 and 2.5 Å, and to H within 2.45, 2.2 and 2.25, and H to O within 1.3.", "film's_making": "The film is modelled by 7 cubic, periodic and stoichiometric cells of 156 atoms, with no surface and no hydrogen of their own. A learned potential cooled each from a melt, at 10 K/ps from 1,900 to 700 K, at no pressure. 1 more of this film's cells was dropped for beginning to crystallise. r²SCAN relaxed the cells to zero pressure, though a cube keeps a shear stress of about 1 GPa, and aged them: it put a vacancy (neutral, and +2) or a proton at each O, or a hydride beside each metal atom, relaxed, undid that and relaxed again, and kept any form that was over 0.04 eV lower with no O–O or metal–metal bond. A wider search can still find lower ones. A sputtered or ALD film isn't made so, and its structure may differ.", "known_errors": "Against PySCF's r²SCAN with all electrons in 11 small molecules, the gradients at In, Ga and Zn were on average 10 to 12% too small with the usual potentials, and 2 to 4% with semicore ones, which free the next s and p shells. With either they were about 4% too small at O, and 3% too large at H. In four cells of amorphous InGaZnO₄, semicore potentials raised In's by 10%, Ga's by 9% and Zn's by 4%. No value here is corrected for that. In five defects' cells with the usual potentials, a cutoff of 600 eV or four k-points moved an element's in r²SCAN by under 1% on average. No larger cell was tried, and no second code has repeated a film.", "lab_check": "Against seven measured couplings of Zn, Ga and O in crystalline oxides and hydroxides, r²SCAN's median miss was 20%, which misses our bar of 15%, LAK's 20% and HSE06's 18%. r²SCAN's were 20 to 26% too small at three Ga, 43% at the one Zn, and up to 17% too large at three O. With semicore potentials, which we tried afterwards, its median miss was 18%. We found none at In or H, or in a film.", "series": "Quadrupole couplings: oxygen vacancies in amorphous In–Zn oxide (In:Zn = 1:2)", "cell": {"name": "cell 6, site 117, from a later search", "atoms_with_no_defect": "In24 Zn48 O84", "side_Å": 12.61, "film's_density_g/cm³": 6.17}, "charge": "+2", "metals_about_the_vacant_site_in_the_perfect_film": "In2Zn2", "atoms_within_4_Å_of_the_defect_or_described_below,_by_their_numbers_in_this_cell,_xyz_in_Å": "the vacant site: 0.00 0.00 0.00; Zn 66: -1.70 1.28 -0.33; O 93: 2.05 -0.44 1.06; In 15: 0.42 -0.29 2.44; In 18: 2.43 0.98 -0.38; Zn 57: -0.63 -1.98 -1.64; O 152: -0.10 1.81 2.09; O 98: -2.62 0.58 1.21; O 108: 1.84 0.37 -2.27; O 127: 0.02 -2.36 1.82; O 81: 1.18 -2.40 -1.33; O 89: -0.81 2.86 -0.66; O 141: -0.81 -0.84 -3.12; Zn 60: 1.38 -3.00 0.51; Zn 64: 0.47 3.31 0.80; O 118: -3.04 0.64 -1.54; Zn 43: 0.32 0.76 -3.51; O 130: -1.89 -3.05 -0.76; O 116: 2.04 3.01 -0.48; Zn 54: -1.69 -3.11 1.19; Zn 53: -2.02 2.21 2.28", "nuclei": [{"nucleus": "¹⁷O of atom 93", "is": "the most changed O within 4 Å", "neighbours_(and_how_many_O_each_metal_has)": "In at 2.05 Å (4 O), In at 2.15 Å (5 O), In at 2.27 Å (5 O)", "from_the_defect_Å": 2.35, "in_the_perfect_film": "In at 2.07 Å (5 O), In at 2.16 Å (5 O), In at 2.19 Å (6 O)", "moved_from_there_Å": 0.42, "in_the_perfect_film_in_r²SCAN": {"C_Q_MHz": 4.61, "η": 0.32}, "C_Q_MHz": {"r²SCAN": 5.54, "LAK": 5.13, "HSE06": 5.85}, "η": {"r²SCAN": 0.13, "LAK": 0.11, "HSE06": 0.14}}, {"nucleus": "⁶⁷Zn of atom 66", "is": "the most changed metal within 4 Å", "neighbours": "O at 1.84, 1.92 and 1.93 Å; nearest metal Zn at 2.79 Å", "from_the_defect_Å": 2.15, "in_the_perfect_film": "O at 1.90, 1.94, 1.98 and 2.02 Å; nearest metal Zn at 2.91 Å", "moved_from_there_Å": 0.27, "in_the_perfect_film_in_r²SCAN": {"C_Q_MHz": 21.6, "η": 0.56}, "C_Q_MHz": {"r²SCAN": 50.1, "LAK": 51.0, "HSE06": 51.1}, "η": {"r²SCAN": 0.48, "LAK": 0.47, "HSE06": 0.53}}], "other_atoms_within_4_Å": {"columns": "the atom (and its neighbours), its distance from the defect in Å, C_Q in MHz in the perfect film in r²SCAN, the same here in r²SCAN, LAK and HSE06, and η here in r²SCAN", "rows": ["In 15 (5 O, was 6 O) 2.49 -148 249 246 264 0.36", "In 18 (4 O, was 5 O) 2.64 -190 164 163 173 0.66", "Zn 57 (3 O, was 4 O) 2.65 6.0 57.1 58.1 57.8 0.14", "O 152 (In2Zn2) 2.77 0.78 -2.02 -1.97 -2.11 0.54", "O 98 (In2Zn2) 2.94 2.74 -2.47 -2.32 2.58 0.89", "O 108 (In2Zn2) 2.95 2.18 -2.56 -2.33 -2.72 0.87", "O 127 (In2Zn2) 2.98 2.00 2.64 2.57 2.77 0.38", "O 81 (InZn3) 2.99 -2.67 2.98 2.81 3.07 0.54", "O 89 (Zn4) 3.05 2.44 -3.05 -3.07 -3.06 0.76", "O 141 (InZn3) 3.33 1.67 -2.08 -1.99 -2.14 0.87", "Zn 60 (4 O) 3.34 21.3 22.9 23.3 23.2 0.87", "Zn 64 (5 O, was 4 O) 3.44 -4.8 -7.8 -7.8 -7.9 0.54", "O 118 (In2Zn2) 3.47 2.31 2.09 1.99 2.18 0.88", "Zn 43 (4 O) 3.60 27.5 25.6 26.2 25.9 0.32", "O 130 (InZn3) 3.66 -1.29 1.96 1.76 2.09 0.19", "O 116 (In2Zn2) 3.67 1.82 -2.29 -2.14 -2.47 0.74", "Zn 54 (4 O) 3.73 15.7 12.2 12.4 12.4 0.27", "Zn 53 (4 O) 3.76 -10.2 16.6 17.1 16.9 0.51"]}, "run_times": ["r²SCAN ground state, with core levels and field gradients, in VASP, 2 runs (155 to 156 atoms): 397 to 545 s each on 16 vCPUs (AMD EPYC).", "LAK ground state, with core levels and field gradients, in VASP (155 atoms): 742 s on 16 vCPUs (AMD EPYC).", "HSE06 ground state, with core levels and field gradients, in VASP (155 atoms): 2,449 s on 16 vCPUs (AMD EPYC)."]}